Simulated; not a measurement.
{"formula": "SrAgAu", "space_group": "P-6m2", "property": "electric field gradients and quadrupole couplings", "method": {"name": "r²SCAN", "program": "dft", "known_error": "These runs use's own PAW data, which differ from the ground state's."}, "notes": ["The gradients are for atoms at rest. Vzz is the tensor's principal value of largest size. A coupling is the size of eQVzz/h, for the isotope's tabulated quadrupole moment Q (Stone, IAEA, INDC(NDS)-0833, 2021).", "Spin–orbit coupling is left out, which can move the gradients at and beside Au. In our tests it moved some heavy elements' by next to nothing, and Bi's in Bi₂Se₃ by over half."], "caution": "Some of these results are doubtful; see the notes after them.", "values": {"sites": {"Sr": {"Vzz_1e21_V_per_m2": -0.46, "asymmetry": 0.0, "isotope": "87Sr", "quadrupole_coupling_size_MHz": 3.36, "highest_NQR_line_MHz": 0.56}, "Ag": {"Vzz_1e21_V_per_m2": 9.64, "asymmetry": 0.0}, "Au": {"Vzz_1e21_V_per_m2": 23.1, "asymmetry": 0.0, "Vzz_axis": "along c", "isotope": "197Au", "quadrupole_coupling_size_MHz": 306, "highest_NQR_line_MHz": 153}}}, "structure": {"cell": {"a": 4.75, "c": 3.974}, "sites": [["Sr", "1a", 0, 0, 0], ["Ag", "1d", "1/3", "2/3", 0.5], ["Au", "1f", "2/3", "1/3", 0.5]], "relaxed_in": "r²SCAN", "starting_structure": "a calculated one from the Alexandria database"}, "ground_state": {"method": "r²SCAN", "program": "dft", "energy_above_hull_meV_per_atom": 17, "magnetic_order": "none"}, "notes_on_the_results": {"notes": ["By Löwdin's projections in the DFT code, Au's d orbitals hold 9.75 electrons, and dxy + dx²−y² − (dxz + dyz)/2 − dz² is −0.02, with z along the axis of Vzz. These counts move charge from anions to cations, so they compare only between sites with like neighbours, and to about 0.03 electron. A positive imbalance makes Vzz more positive, but uneven p orbitals, which aren't counted, often outweigh it.", "The gradient at Au is less sure than the known error says. Those of linear gold(I) were 11 to 38% too small, and those of square-planar gold(III) up to 1.9 mm/s off, most of all where the measured one is near zero.", "At Sr and Ag, a coarser mesh of k-points may change the gradient by up to a quarter, or by 0.04 × 10²¹ V/m² where it is small.", "The remaining notes are on the crystal's structure and ground state.", "The crystal lies 17 meV per atom above another structure of this formula, one built by analogy with a form of SrAuIn, in space group Pnma."]}, "run_times": {"this_property": ["r²SCAN single point with electric field gradients (3 atoms, 16,128 k-points): 81 s on 4 vCPUs (Intel Xeon).", "r²SCAN single point with electric field gradients on a coarser k-mesh as a check (3 atoms, 6,069 k-points): 46 s on 4 vCPUs (Intel Xeon).", "r²SCAN single point (3 atoms, 3,332 k-points): 18 s on 4 vCPUs (AMD EPYC).", "Together these used 9.7 vCPU-minutes."]}}